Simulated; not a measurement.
{"formula": "LaMg8Cu4", "space_group": "I4/mmm", "property": "electric field gradients and quadrupole couplings", "method": {"name": "r²SCAN", "program": "dft", "known_error": "In our tests on 74 crystals, 83 quadrupole couplings of various elements lay typically 10% from the measured ones, and within 25% four times in five, though small ones can be far off."}, "notes": ["The gradients are for atoms at rest. Vzz is the tensor's principal value of largest size. A coupling is the size of eQVzz/h, for the isotope's tabulated quadrupole moment Q (Stone, IAEA, INDC(NDS)-0833, 2021). A site's number counts its element's sites in the structure's order."], "caution": "Some of these results are doubtful; see the notes after them.", "structure": {"cell": {"a": 9.622, "c": 5.329}, "sites": [["La", "2a", 0, 0, 0], ["Mg", "8i", 0.345, 0, 0], ["Mg", "8j", 0.2808, 0.5, 0], ["Cu", "8f", 0.25, 0.25, 0.25]], "relaxed_in": "r²SCAN", "starting_structure": "a calculated one from the Alexandria database"}, "values": {"sites": {"La": {"Vzz_1e21_V_per_m2": 5.74, "asymmetry": 0.0, "isotope": "139La", "quadrupole_coupling_size_MHz": 28.6, "highest_NQR_line_MHz": 6.13}, "Mg1": {"Vzz_1e21_V_per_m2": -0.56, "asymmetry": 0.29, "isotope": "25Mg", "quadrupole_coupling_size_MHz": 2.71, "highest_NQR_line_MHz": 0.801}, "Mg2": {"Vzz_1e21_V_per_m2": -1.04, "asymmetry": 0.61, "isotope": "25Mg", "quadrupole_coupling_size_MHz": 4.98, "highest_NQR_line_MHz": 1.41}, "Cu": {"Vzz_1e21_V_per_m2": -2.29, "asymmetry": 0.54, "Vzz_axis": "at 26° to its shortest bond (to Cu)", "isotope": "63Cu", "quadrupole_coupling_size_MHz": 12.2, "highest_NQR_line_MHz": 6.38}}}, "ground_state": {"method": "r²SCAN", "program": "dft", "energy_above_hull_meV_per_atom": 35, "magnetic_order": "none"}, "notes_on_the_results": {"notes": ["By Löwdin's projections, Cu's d orbitals hold 9.83 electrons, and dxy + dx²−y² − (dxz + dyz)/2 − dz² is +0.01, with z along the axis of Vzz. These counts move charge from anions to cations, so they compare only between sites with like neighbours, and to about 0.03 electron. A positive imbalance makes Vzz more positive, but uneven p orbitals, which aren't counted, often outweigh it.", "At La, Mg1 and Mg2, a coarser mesh of k-points may change the gradient by up to a quarter, or by 0.04 × 10²¹ V/m² where it is small."]}, "run_times": {"this_property": ["r²SCAN single point with electric field gradients (13 atoms, 768 k-points): 13 s on 16 vCPUs (AMD EPYC).", "r²SCAN single point with electric field gradients (13 atoms, 360 k-points): 22 s on 4 vCPUs (AMD EPYC).", "r²SCAN single point (13 atoms, 360 k-points): 28 s on 4 vCPUs (AMD EPYC).", "Together these used 6.8 vCPU-minutes."]}}